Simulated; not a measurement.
{"step": "Ge–H + H₂O → Ge–OH + H₂", "site": "a dangling bond on Ge, backed by two Si and one Ge", "place": "0.5 Å into the Si₀.₅Ge₀.₅ from interface 2, relaxed Si₀.₅Ge₀.₅(001) under SiO₂", "stack": "SiO₂ on relaxed Si₀.₅Ge₀.₅(001)", "series": ["a molecule that takes the H off one passivated site (at H109, a dangling bond on Ge, backed by two Si and one Ge) in a stack of SiO₂ on relaxed Si₀.₅Ge₀.₅(001), by the molecule", "the step X–H + H₂O → X–OH + H₂ (X is the site's own atom), at the dangling bonds in a stack of SiO₂ on relaxed Si₀.₅Ge₀.₅(001)", "X–H + H₂O → X–OH + H₂ (X is the site's own atom), at the dangling bond that H109 leaves in a stack of SiO₂ on relaxed Si₀.₇₅Ge₀.₂₅(001), and in stacks of the same bonding, by the channel's share of Ge"], "model": "The clean cell has 212 atoms and is 11.1 × 11.1 Å in the plane. It repeats 18 Å of Si₀.₅Ge₀.₅ and 12 Å of amorphous SiO₂, with no vacuum. In the plane the Si₀.₅Ge₀.₅ has r²SCAN's lattice constant (a = 5.550 Å). The alloy is ordered, but its atoms that bond to the film's anions are all Si, and those that bear H are Ge. Its band edges are those of a 16-atom cell, which in r²SCAN lay within 0.06 eV (about 10% of the gap) of the mean of six random 64-atom ones. The film is one small, fully bonded network of about 2.2 g/cm³, which stands in for the glass. The channel's atoms with one, two and three bonds to O number 5, 2 and 1 at interface 1, and 4, 3 and 2 at interface 2. The cell is one of 48 networks that were annealed by switching bonds under a model of springs, with four H atoms on chosen sorts of site. The learned potential PET-MAD relaxed the lowest, and r²SCAN chose among eight for a low energy, a clean gap, a small field in the channel and a usual density. The cell was aged until 47 anneals and pushes with PET-MAD proposed nothing that r²SCAN put 0.01 eV lower. r²SCAN then relaxed its atoms and its period. A real interface has many local structures, and this is only one.", "method": "Plane-wave PAW DFT in our DFT code, with waves that fade out about a cutoff of 510 eV and end at 561, the one k-point (¼, ¼, ¼) and 0.01 eV of Gaussian smearing. A model of springs sketched routes for this step, with its possible partners and the sides from which they meet. A learned potential followed those, and proposed 2 routes. The meta-GGA r²SCAN took a single point at each one's top, and relaxed the ends of each, with all atoms free in a fixed lattice. It ran a climbing-image nudged elastic band of five inner images on 2 of them, and the one with about the lowest top is given, with a preference for the named bonds and for low ends. The screened hybrid HSE06 then relaxed that route's ends and band again. The values in the double range-separated hybrid HISS are single points on HSE06's structures. The values in r²SCAN+rVV10 and the GGA RPBE are single points on r²SCAN's structures. The periodic images of each stage's fitted dipole are removed by this study's own model of layered dielectrics. Every functional's start, top and end were solved with a search for lower electronic states. This is one step at one site of one model, and another mechanism can be lower. The energies have no vibrations, tunnelling or temperature.", "known_errors": "Against 10 measured activation energies of H₂'s reaction with dangling bonds and of the H's loss, with zero-point terms, HSE06 was 0.35 eV off on average (16% of their size). That missed our marks, but beat predicting no change between like cases. The others' mean misses were: HISS 0.36 eV (17%), r²SCAN 0.39 eV (18%). At the Si and Ge of a channel, its barriers counted from H₂ in the gas were on average 0.33 eV too low (21%), and its energies to free an H atom 0.48 eV too high (18%). Some of the measured barriers count from H₂ dissolved in the oxide, which could move that first error by 0.1 eV (6%) either way. Those are all in Si, SiGe, SiC or SiO₂, and no other material's, passivant's or step's energy was checked. In 162 cases drawn at random, a wider search from another seed found a top over 0.1 eV lower in r²SCAN for 11, by up to 1.05 eV (65% of its barrier). In 124 cases, VASP's r²SCAN barrier on the same structures differed by 0.01 eV on average (0.9%).", "notes": ["In r²SCAN another route's end, with the products placed otherwise, lies 0.74 eV under this one's, so the barrier from there is that much higher."], "conventions": "The reaction energy is the end's less the start's. Each is this route's own local minimum, with the reactants or the products side by side, and their lowest form can lie well under it. Atoms keep their numbers in the clean stack, but for added ones and the site's own H, which follow those, and z runs across the layers. Each near atom is given in one periodic image, so a bond may cross the cell's edge. An IAO charge is an atom's charge in our DFT code's intrinsic atomic orbitals.", "bonds_in_HSE06": {"broken": ["Ge3–H213", "O214–H216"], "formed": ["Ge3–O214", "H213–H216"]}, "barrier_eV": {"HSE06": 2.24, "HISS": 2.44, "r²SCAN": 2.18, "r²SCAN+rVV10": 2.18, "RPBE": 2.09}, "reverse_barrier_eV": {"HSE06": 1.1, "HISS": 1.26, "r²SCAN": 1.07, "r²SCAN+rVV10": 1.06, "RPBE": 0.98}, "reaction_energy_eV": {"HSE06": 1.14, "HISS": 1.17, "r²SCAN": 1.12, "r²SCAN+rVV10": 1.12, "RPBE": 1.12}, "eV over the neutral passivated site alone and H₂O in the gas": {"start": {"HSE06": -0.04, "HISS": -0.1, "r²SCAN": -0.29, "r²SCAN+rVV10": -0.5, "RPBE": 0.3}, "top": {"HSE06": 2.2, "HISS": 2.34, "r²SCAN": 1.89, "r²SCAN+rVV10": 1.68, "RPBE": 2.39}, "end": {"HSE06": 1.1, "HISS": 1.07, "r²SCAN": 0.83, "r²SCAN+rVV10": 0.62, "RPBE": 1.41}}, "agreement_of_the_functionals": {"spread_of_the_barrier": "0.35 eV, or 16% of HSE06's barrier", "all_give_the_reaction_energy_one_sign": true}, "paths": {"HSE06": {"distance_along_it_angstrom": [0.0, 1.92, 3.41, 4.66, 7.95, 10.15, 12.5], "uncorrected_energy_eV": [0.0, 0.08, 0.24, 0.16, 0.43, 2.24, 1.14], "lengths_angstrom": {"Ge3–H213": [1.53, 1.53, 1.53, 1.53, 1.52, 1.86, 2.98], "Ge3–O214": [4.62, 4.04, 4.1, 3.4, 2.6, 2.03, 1.81], "H213–H216": [5.03, 4.09, 3.18, 2.97, 2.45, 0.93, 0.74], "O214–H216": [0.96, 0.96, 0.96, 0.96, 0.96, 1.32, 2.05]}}, "r²SCAN": {"distance_along_it_angstrom": [0.0, 2.28, 4.15, 6.2, 8.01, 9.7, 12.14], "uncorrected_energy_eV": [0.0, 0.12, 0.21, 0.43, 0.49, 2.19, 1.12], "lengths_angstrom": {"Ge3–H213": [1.53, 1.53, 1.53, 1.52, 1.52, 1.86, 3.05], "Ge3–O214": [4.65, 3.86, 3.27, 2.7, 2.71, 2.05, 1.82], "H213–H216": [4.94, 3.76, 2.77, 2.52, 2.02, 0.93, 0.74], "O214–H216": [0.96, 0.96, 0.97, 0.96, 0.96, 1.33, 2.06]}}}, "hydrogen's_vibrations_in_r²SCAN": {"moving_atoms_with_all_others_held": ["H213", "H216"], "harmonic_modes_per_cm": {"start": [212, 549, 620, 1130, 2115, 3727], "top": ["1180i", 393, 847, 1163, 1518, 2139], "end": [298, 421, 513, 588, 741, 4412]}, "zero_point_energy_to_add_eV": {"barrier": {"H": -0.142, "D": -0.101}, "reverse_barrier": {"H": -0.057, "D": -0.04}, "reaction_energy": {"H": -0.085, "D": -0.06}}}, "rates": {"about": "Estimates as (kT/h) exp(−barrier/kT), with any zero-point term above, and with no entropy or tunnelling. They are for atoms that already lie as at that end, so the supply of a reactant isn't in them. A barrier under 0.15 eV has none, nor has a path with no top between its ends, or an end that is held or that lies over a dip. The isotope ratio is from the harmonic partition functions of the modes above. An error of 0.1 eV is a factor of 18 at 125 °C, and of 6 at 400 °C.", "forward at 125 °C": {"log10_per_second": {"HSE06": -13.6, "HISS": -16.2, "r²SCAN": -12.9, "r²SCAN+rVV10": -12.9, "RPBE": -11.7}, "spread_in_decades": 4.5, "rate_over_that_with_D_for_every_moving_H": 4.2}, "forward at 400 °C": {"log10_per_second": {"HSE06": -2.6, "HISS": -4.1, "r²SCAN": -2.1, "r²SCAN+rVV10": -2.1, "RPBE": -1.4}, "spread_in_decades": 2.7, "rate_over_that_with_D_for_every_moving_H": 2.6}, "reverse at 125 °C": {"log10_per_second": {"HSE06": -0.3, "HISS": -2.3, "r²SCAN": 0.1, "r²SCAN+rVV10": 0.2, "RPBE": 1.2}, "spread_in_decades": 3.5, "rate_over_that_with_D_for_every_moving_H": 2.5}, "reverse at 400 °C": {"log10_per_second": {"HSE06": 5.3, "HISS": 4.1, "r²SCAN": 5.6, "r²SCAN+rVV10": 5.6, "RPBE": 6.2}, "spread_in_decades": 2.1, "rate_over_that_with_D_for_every_moving_H": 2.2}}, "electrons_in_HSE06": {"gap of Si₀.₅Ge₀.₅, eV": 0.93, "start": {"iao_charges": {"H213": -0.04, "O214": -0.79, "H215": 0.39, "H216": 0.4, "Ge3": -0.03}}, "top": {"iao_charges": {"H213": -0.13, "O214": -0.81, "H215": 0.39, "H216": 0.23, "Ge3": 0.32}}, "end": {"iao_charges": {"H213": -0.04, "O214": -0.8, "H215": 0.39, "H216": 0.05, "Ge3": 0.37}}}, "ends_in_HSE06": {"start": [{"atom": "H213", "bonds_angstrom": {"Ge3": 1.527}}, {"atom": "O214", "bonds_angstrom": {"H216": 0.958, "H215": 0.961}, "bond_angles_degrees": [106.2]}, {"atom": "H215", "bonds_angstrom": {"O214": 0.961}}, {"atom": "H216", "bonds_angstrom": {"O214": 0.958}}, {"atom": "Ge3", "bonds_angstrom": {"H213": 1.527, "Si108": 2.335, "Si12": 2.405, "Ge11": 2.474}, "bond_angles_degrees": [96.9, 107.7, 107.7, 108.2, 115.8, 119.2]}], "end": [{"atom": "H213", "bonds_angstrom": {"H216": 0.742}}, {"atom": "O214", "bonds_angstrom": {"H215": 0.961, "Ge3": 1.808}, "bond_angles_degrees": [109.9]}, {"atom": "H215", "bonds_angstrom": {"O214": 0.961}}, {"atom": "H216", "bonds_angstrom": {"H213": 0.742}}, {"atom": "Ge3", "bonds_angstrom": {"O214": 1.808, "Si108": 2.344, "Si12": 2.397, "Ge11": 2.507}, "bond_angles_degrees": [97.5, 97.7, 107.6, 115.9, 116.6, 122.4]}]}, "near_atoms_in_HSE06_angstrom": {"start": {"H216": [-1.55, -0.9, -4.46], "H213": [-0.13, -0.23, 0.32], "O214": [-2.07, -0.97, -3.66], "Ge3": [-1.16, -1.21, 0.87], "H215": [-1.95, -1.87, -3.34], "O110": [0.68, 2.45, 0.82], "O111": [2.51, 0.66, 0.79], "O200": [-2.3, 1.02, -1.42], "O177": [-0.01, 1.16, -2.71], "Si4": [2.14, 2.11, 0.16], "Si122": [-1.46, 1.81, -2.54], "Si108": [-2.75, -2.13, -0.58], "Ge11": [-2.74, 0.06, 2.28], "Si12": [0.0, -2.78, 2.27], "Si10": [-0.14, 2.91, 2.19], "O194": [2.03, -2.46, -2.38], "O210": [2.32, -0.01, -3.28], "Si19": [-1.32, 1.38, 3.66], "O172": [-3.83, -1.06, -1.17], "Si136": [-3.84, 0.52, -1.45], "O144": [-2.98, 2.98, 0.7], "O211": [-2.37, -3.11, -1.83], "O145": [-1.4, 3.36, -2.11], "Si8": [-4.01, 1.78, 1.14], "O163": [-3.49, -3.05, 0.51], "Si1": [-1.89, 4.09, 1.2], "O173": [-2.25, 1.79, -3.95], "O208": [-1.33, 4.93, -0.09], "O149": [1.03, -1.76, -4.75], "Si131": [-3.43, -4.16, -2.5], "O160": [-0.15, -4.09, -4.78], "Si135": [0.27, -2.84, -5.68], "O166": [-3.16, -4.11, -4.08], "O153": [-1.02, -2.11, -6.32], "O184": [-3.56, -1.39, -6.64], "Si134": [-2.41, -2.37, -7.13]}, "top, those over 0.1 Å from the start": {"H216": [0.0, 0.0, 0.0], "H213": [-0.66, 0.45, 0.47], "O214": [0.6, -1.16, -0.19], "Ge3": [-1.16, -1.31, 0.83], "H215": [0.72, -1.59, -1.04], "O110": [0.73, 2.54, 0.81], "O111": [2.57, 0.76, 0.83], "O172": [-3.84, -1.02, -1.3], "O145": [-1.59, 3.36, -2.35], "O163": [-3.54, -2.93, 0.5], "O173": [-2.29, 1.51, -4.02], "O208": [-1.38, 4.8, -0.2], "O184": [-3.43, -1.21, -6.47], "Si134": [-2.41, -2.26, -7.12]}, "end, those over 0.1 Å from the start": {"H216": [-0.74, 1.24, 0.34], "H213": [-1.4, 1.56, 0.46], "O214": [0.26, -0.54, 0.15], "Ge3": [-1.18, -1.38, 0.86], "H215": [0.49, -0.95, -0.69], "O110": [0.9, 2.54, 0.94], "O111": [2.72, 0.72, 0.75], "O200": [-2.32, 0.92, -1.55], "Si4": [2.27, 2.15, 0.15], "Si122": [-1.5, 1.75, -2.67], "O172": [-3.87, -1.07, -1.28], "O145": [-1.61, 3.31, -2.31], "O173": [-2.29, 1.53, -4.07], "O208": [-1.34, 4.78, -0.19], "O184": [-3.43, -1.22, -6.47], "Si134": [-2.4, -2.26, -7.1]}}, "other_routes_in_r²SCAN": ["Its top lies 0.01 eV over the given one's."], "in_a_second_code_eV": {"about": "r²SCAN single points on the same structures, over the start and uncorrected.", "VASP 6.6.1": {"top": 2.18, "end": 1.13}, "our DFT code": {"top": 2.19, "end": 1.12}}, "run_times": ["r²SCAN relaxation in our DFT code (212 atoms): 49 s on 16 vCPUs (AMD EPYC).", "r²SCAN single point with a search for lower states in our DFT code, 4 runs (212 to 215 atoms): 123 to 381 s each on 16 vCPUs (AMD EPYC, Intel Xeon).", "searches for saddles and their ends with a learned potential, and not DFT (215 atoms): 216 s on one shared H100.", "r²SCAN single point in our DFT code, 2 runs (215 atoms): 42 to 60 s each on 16 vCPUs (AMD EPYC, Intel Xeon).", "r²SCAN relaxation of a reaction's end in our DFT code, 4 runs (215 atoms): 113 to 199 s each on 16 vCPUs (AMD EPYC).", "r²SCAN elastic band in our DFT code, 2 runs (215 atoms): 1,056 to 1,400 s each on 16 vCPUs (AMD EPYC).", "HSE06 relaxation in our DFT code (212 atoms): 384 s on 16 vCPUs (AMD EPYC).", "HSE06 single point with a search for lower states in our DFT code (212 atoms): 36 s on one H100.", "HSE06 relaxation of a reaction's end in our DFT code, 2 runs (215 atoms): 401 to 426 s each on 16 vCPUs (AMD EPYC).", "HSE06 elastic band in our DFT code (215 atoms): 4,693 s on 32 vCPUs (Intel Xeon).", "HSE06 single point with a search for lower states in our DFT code, 3 runs (215 atoms): 568 to 2,214 s each on 32 vCPUs (AMD EPYC, Intel Xeon).", "HISS single point with a search for lower states in our DFT code, 3 runs (215 atoms): 593 to 1,146 s each on 32 vCPUs (AMD EPYC, Intel Xeon).", "HISS single point with a search for lower states in our DFT code (212 atoms): 56 s on one H200.", "RPBE single point with a search for lower states in our DFT code, 4 runs (212 to 215 atoms): 75 to 287 s each on 16 vCPUs (AMD EPYC, AMD EPYC 9755, Intel Xeon).", "r²SCAN+rVV10 single point with a search for lower states in our DFT code, 4 runs (212 to 215 atoms): 106 to 156 s each on 16 vCPUs (AMD EPYC, Intel Xeon).", "r²SCAN displacements of hydrogen in our DFT code, 3 runs (215 atoms): 324 to 405 s each on 16 vCPUs (AMD EPYC)."]}